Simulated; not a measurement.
{"formula": "RbCH4", "space_group": "Pnma", "property": "orbital make-up of the electronic states", "method": {"name": "r²SCAN+rVV10, with Löwdin's projections of the states", "program": "our DFT code", "known_error": "In our tests on 61 crystals, our DFT code and VASP agreed within 0.05 eV on a centre and 1 point on a share nine times in ten, but another choice of orbitals often changes a share by 10 to 60% of itself, and typically moves a centre by 0.1 eV, or by 0.3 for an early metal's d and 0.7 for a metal's p."}, "notes": ["Our DFT code projects the states on free atoms' orbitals, made orthogonal by Löwdin's method, and our own script averages over energy, so counts and shares are approximate.", "A shell's centre is the mean energy of the middle 80% of its filled states, over all its element's atoms, and its marks are the means around their 10% and 90% points. Its count includes its share of the bonds, so a formally empty shell has one too.", "Energies are from the Fermi level, and states are counted down to −12 eV, or −17 for Rb 4p and C 2p. A shell may have gaps between its marks, so its centre is a mean and needn't be a level. Weight in a distant band can pull a mark far out, and the centre too.", "Densities of states are of both spins, and are converged to about 5%, except beside narrow peaks and in dips. Those at the Fermi level are averaged over about 0.1 eV, so beside a steep edge they take in its tail.", "The empty d shell of Rb isn't projected on, though those of Ca, Sr and Ba are. So the other atoms' figures take in part of that weight, and can read up to about a fifth higher than they would beside one of those three.", "These states are calculated without spin–orbit coupling, which would split Rb 4p."], "caution": "Some of these results are doubtful; see the notes after them.", "values": {"filled_shells": {"Rb 4p": {"electrons_per_atom": 6.0, "centre_eV": -13.76, "lower_mark_eV": -13.8, "upper_mark_eV": -13.7}, "C 2p": {"electrons_per_atom": 3.6, "centre_eV": -8.16, "lower_mark_eV": -8.6, "upper_mark_eV": -7.8}, "H 1s": {"electrons_per_atom": 0.6, "centre_eV": -8.15, "lower_mark_eV": -8.6, "upper_mark_eV": -7.8}}, "states_at_the_fermi_level_per_eV_per_atom": 0.15, "mean_states_per_eV_per_atom_in_ranges_from_the_fermi_level": {"−1.5 to 0 eV": 0.1, "−0.3 to 0 eV": 0.15, "0 to 0.3 eV": 0.16, "0 to 1.5 eV": 0.24}, "shares_at_the_fermi_level_percent": {"H 1s": 2, "C 2p": 1, "the rest": 98}, "states_at_the_fermi_level_per_eV_per_atom_of_its_element": {"C 2p": 0.006, "H 1s": 0.004}}, "structure": {"cell": {"a": 24.783, "b": 4.806, "c": 4.753}, "sites": [["Rb", "4c", 0.1725, 0.25, -0.3019], ["C", "4c", 0.0301, 0.25, 0.7162], ["H", "4c", 0.0439, 0.25, 0.4984], ["H", "4c", 0.4861, 0.25, 0.7815], ["H", "8d", 0.0448, 0.0643, 0.8235]], "relaxed_in": "r²SCAN+rVV10", "starting_structure": "a calculated one from the Alexandria database"}, "ground_state": {"method": "r²SCAN+rVV10", "program": "our DFT code", "energy_above_hull_meV_per_atom": 64, "magnetic_order": "none"}, "notes_on_the_results": {"notes": ["Within 1.5 eV of the Fermi level the density of states, per eV and atom and averaged over about 0.1 eV, is highest (0.37) at +1.30 eV. Within 1.5 eV of the Fermi level it is lowest (0.062) at the lower end of that range.", "The rest of the states lies in shells that aren't named, such as most elements' outer s, or in no orbital, as between the atoms. At the Fermi level it is so large that the named shells are a poor description. Most metals' empty p shells aren't projected on, so their neighbours' counts and shares take in part of that weight.", "The remaining notes are on the crystal's structure and ground state.", "The crystal's relaxation moved far from the starting structure."]}, "run_times": {"this_property": ["Our DFT code, r²SCAN+rVV10 single point with density of states (24 atoms, 192 k-points, 588-point k-mesh for the density of states): 57 s on 16 vCPUs (Intel Xeon)."]}}